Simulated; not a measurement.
{"formula": "BaPdSn2", "space_group": "Cmcm", "property": "Mössbauer parameters", "of": {"nucleus": "119Sn"}, "method": {"name": "r²SCAN", "program": "dft", "known_error": "In our tests its isomer shifts missed 27 measured ones by 0.12 mm/s on average, and its splittings were typically a quarter off, and too large for tin(II)."}, "notes": ["The parameters are for atoms at rest. Velocities are for the γ ray of 23.87 keV. The splitting has the sign of eQVzz, for the excited level's tabulated quadrupole moment Q of −132 mb (Stone, IAEA, INDC(NDS)-0833, 2021). A site's number counts its element's sites in the structure's order.", "The isomer shift is against CaSnO₃ or SnO₂, from the density at the nucleus by a straight line that is fitted to the measured shifts of 27 sites. How well it ranks similar crystals hasn't been tested.", "Spin–orbit coupling is left out, which can move the gradients at and beside Sn. In our tests it moved some heavy elements' by next to nothing, and Bi's in Bi₂Se₃ by over half."], "values": {"sites": {"Sn1": {"isomer_shift_mm_per_s": 2.08, "quadrupole_splitting_mm_per_s": -0.67, "Vzz_1e21_V_per_m2": 7.88, "asymmetry": 0.37, "Vzz_axis": "along c"}, "Sn2": {"isomer_shift_mm_per_s": 2.0, "quadrupole_splitting_mm_per_s": 1.15, "Vzz_1e21_V_per_m2": -13.6, "asymmetry": 0.34, "Vzz_axis": "along b"}}, "mean_isomer_shift_mm_per_s": 2.04}, "structure": {"cell": {"a": 4.857, "b": 19.615, "c": 4.716}, "sites": [["Ba", "4c", 0, 0.1092, 0.25], ["Pd", "4c", 0, 0.3193, 0.25], ["Sn", "4c", 0, 0.457, 0.25], ["Sn", "4c", 0, 0.7496, 0.25]], "relaxed_in": "r²SCAN", "starting_structure": "a calculated one from the Open Quantum Materials Database"}, "ground_state": {"method": "r²SCAN", "program": "dft", "energy_above_hull_meV_per_atom": 0, "magnetic_order": "none"}, "notes_on_the_results": {"notes": ["By Löwdin's projections, Sn1's valence shell holds 1.39 s and 2.77 p electrons, of which the p orbital along the axis of Vzz holds 0.83 electrons, and the two across it 0.97 each on average; Sn2's valence shell holds 1.42 s and 2.65 p electrons, of which the p orbital along the axis of Vzz holds 1.01 electrons, and the two across it 0.82 each on average. These counts move charge from anions to cations, so they compare only between sites with like neighbours, and to about 0.03 electron. In our tests an imbalance of under 0.2 electron followed the gradient poorly. In a few test crystals an s electron was worth about +3.6 mm/s of shift, and a p electron −0.4."]}, "run_times": {"this_property": ["r²SCAN single point with electric field gradients, 2 runs (8 atoms): 13 s (880 k-points) and 22 s (1,728 k-points) on 16 vCPUs (AMD EPYC).", "r²SCAN single point (8 atoms, 384 k-points): 42 s on 4 vCPUs (AMD EPYC).", "Together these used 12 vCPU-minutes."]}}